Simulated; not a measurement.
{"formula": "Hf3RhIr2", "space_group": "P4/mmm", "property": "Mössbauer parameters", "of": {"nucleus": "193Ir"}, "method": {"name": "r²SCAN", "program": "dft", "known_error": "These runs use's own PAW data, which differ from the ground state's."}, "notes": ["Spin–orbit coupling is left out, which can move the gradients at and beside Hf and Ir. In our tests it moved some heavy elements' by next to nothing, and Bi's in Bi₂Se₃ by over half."], "structure": {"cell": {"a": 3.357, "c": 9.224}, "sites": [["Hf", "1a", 0, 0, 0], ["Hf", "2g", 0, 0, 0.333], ["Rh", "1d", 0.5, 0.5, 0.5], ["Ir", "2h", 0.5, 0.5, 0.1674]], "relaxed_in": "r²SCAN", "starting_structure": "a calculated one from the Alexandria database"}, "values": {"sites": {"Ir": {"isomer_shift_mm_per_s": 1.46, "quadrupole_splitting_mm_per_s": -1.51, "Vzz_1e21_V_per_m2": -9.8, "asymmetry": 0, "Vzz_axis": "along c (along its bonds to Ir and Rh)"}}}, "ground_state": {"method": "r²SCAN", "program": "dft", "energy_above_hull_meV_per_atom": 105, "magnetic_order": "none"}, "notes_on_the_results": {"notes": ["The parameters are for atoms at rest. Velocities are for the γ ray of 73 keV. The splitting has the sign of eQVzz, for the ground level's tabulated quadrupole moment Q of +751 mb (Stone, IAEA, INDC(NDS)-0833, 2021).", "By Löwdin's projections in the DFT code, Ir's d orbitals hold 8.01 electrons, and dxy + dx²−y² − (dxz + dyz)/2 − dz² is +0.08, with z along the axis of Vzz. These counts move charge from anions to cations, so they compare only between sites with like neighbours, and to about 0.03 electron. A positive imbalance makes Vzz more positive, but uneven p orbitals, which aren't counted, often outweigh it.", "The isomer shift is against Ir metal, from the density at the nucleus by a straight line that is fitted to the measured shifts of 7 sites. So few sites make the known error itself unsure, and five of them are complex ions, which we calculated in salts of our own choice."]}, "run_times": {"this_property": ["r²SCAN single point with electric field gradients (6 atoms, 3,888 k-points): 94 s on 4 vCPUs (Intel Xeon).", "r²SCAN single point with electric field gradients on a coarser k-mesh as a check (6 atoms, 1,800 k-points): 41 s on 4 vCPUs (Intel Xeon).", "r²SCAN single point (6 atoms, 864 k-points): 26 s on 4 vCPUs (Intel Xeon).", "Together these used 11 vCPU-minutes."]}}